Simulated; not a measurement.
{"reaction": "GeMe4 + HF → GeMe3F + CH4", "what": "Exchange of Me in tetramethylgermane with HF, in the gas", "ligands": {"Me": "methyl"}, "about": "Each species is calculated as one uncharged molecule in vacuum, in its lowest form found, whatever its form in a real solid, liquid or vapour. Molecules are chosen to fill series, and some have never been made.", "series": ["Exchange of Me in MMe4 with HF, in the gas", "Exchange of X in GeX4 with HF, in the gas", "Exchange of Me in GeMe4 with a co-reactant, in the gas"], "method": {"program": "The DFT code, in Gaussian basis sets, with all electrons and scalar relativity (X2C).", "structures": "Shapes, conformers and spins were searched with the learned potential OrbMol-v2. The lowest few of each spin were then relaxed in PBE0-D3(BJ), which also gave the harmonic vibrations. That used x2c-TZVPPall on C and H, and the energies' basis on other atoms.", "energies": "Single points on those structures, each with a search for lower electronic states, in x2c-TZVPPall (quadruple zeta from K on) with added diffuse functions, and with no counterpoise correction. Open shells are unrestricted, and so is a singlet where that lowers it. Each species has the spin that is lowest in ωB97M-V, which is the main method. ωB97M(2) is a double hybrid.", "CCSD(T)": "On restricted Hartree–Fock orbitals, in x2c-TZVPPall, plus MP2's change on going to x2c-QZVPPall with added diffuse functions. Hf to Hg instead have cc-pwCVTZ-PP and cc-pwCVQZ-PP, with core potentials. The valence is correlated, with any shells just under it, and the rest is frozen. It isn't extrapolated to a complete basis.", "thermal_terms": "An ideal gas at 1 bar, of rigid rotors with PBE0-D3(BJ)'s unscaled harmonic vibrations. The entropy of modes under about 100 cm⁻¹ is damped by Grimme's formula. Only one conformer counts, so entropies and free energies of floppy molecules are rough. All the methods share these terms, and the spin–orbit shift.", "charges_and_bond_orders": "Intrinsic charges and spin populations come from the DFT code's own form of intrinsic atomic orbitals, and bond orders are Wiberg–Mayer indices in similar orbitals.", "spin_orbit_coupling": "Only degenerate radicals' first-order lowering is counted, from their PBE0 orbitals, or for a free atom from the DFT code's built-in PBE atom."}, "check_against_measurements": "On 30 measured exchange enthalpies (nearly all the mean, per ligand, of replacing all of a centre's halides, methyls or hydrides with HF or water), ωB97M-V is off by a mean of 5 kJ/mol (11%), and passes the marks that were set beforehand. Its changes between like molecules are 19% off, and 58 of the 58 clear ones have the right sign. The other methods' mean errors are PBE0-D3(BJ) 15% on 32, r²SCAN-D4 10% on 32, ωB97M(2) 9.7%, CCSD(T) 7.6%. Cases that the two ωB97M functionals were probably fitted to don't count for those.", "check_of_the_search": "Of 139 random reactions that were searched again, with 2.5 times the effort and other random starts, 0 of 263 species and 2 of 32 saddles came out over 4 kJ/mol lower. The largest fall in a barrier was 41 kJ/mol (13%). The reaction enthalpies moved by a mean of 0.1 kJ/mol (0.04%). That leaves out 1 whose repeat hadn't ended.", "products_less_reactants": {"enthalpy_at_298_K_kJ_per_mol": {"ωB97M-V": -98.3, "PBE0-D3(BJ)": -91.9, "r²SCAN-D4": -105.3, "ωB97M(2)": -97.9, "CCSD(T)": -90.8}, "agreement": "The 5 values agree on its sign. They span 14 kJ/mol, or 15% of ωB97M-V's.", "its_parts_kJ_per_mol": {"ωB97M-V electronic energy": -100.2, "spin–orbit shift": 0.0, "PBE0-D3(BJ) zero-point energy": 3.0, "heating to 298 K": -1.2}, "PBE0-D3(BJ)_entropy_at_298_K_J_per_mol_K": 9, "ωB97M-V_Gibbs_energy_at_1_bar_kJ_per_mol": {"298 K": -101, "500 K": -102, "700 K": -102}, "D3(BJ)_dispersion's_part_of_PBE0's_value_kJ_per_mol": 5.6}, "barrier": {"path": "One step, in the reactant's spin, in which one molecule of the co-reactant binds to the centre, and passes a hydrogen to the leaving ligand's donor atom. No other mechanism was searched, and one may be faster. Any complex of the two reactants isn't calculated here. Where a Lewis acid meets a base such as NH3 or H2O, the barrier from their complex can be higher by 100 kJ/mol or more.", "search": "It's the lowest found in 16 tries with the learned potential OrbMol-v2, refined in PBE0-D3(BJ). Only the potential's own saddle, which lies close by, was followed downhill to both sides.", "check_against_measurements": "This kind of step is unchecked, as the check had no such case. A check on 9 measured activation energies (of β-hydride elimination from alkyls of B, Al and Ga, and of the decay of SiH4, Si2H6 and GeH4) missed its marks, as only 5 gave a saddle in PBE0. With ωB97M-V added for such saddles, 9 of the same cases give one, and ωB97M-V is off by a mean of 10 kJ/mol (6.3%), and most on Si2H6, whose saddle lies under its products. Its changes between like molecules are 83% off, and too few are clear for a verdict.", "from_the_separate_reactants_to_the_saddle_without_tunnelling": {"enthalpy_at_298_K_kJ_per_mol": {"ωB97M-V": 140.8, "PBE0-D3(BJ)": 137.3, "r²SCAN-D4": 122.8, "ωB97M(2)": 149.0, "CCSD(T)": 158.1}, "agreement": "The 5 values agree on its sign. They span 35 kJ/mol, or 25% of ωB97M-V's.", "its_parts_kJ_per_mol": {"ωB97M-V electronic energy": 147.8, "spin–orbit shift": 0.0, "PBE0-D3(BJ) zero-point energy": -1.6, "heating to 298 K": -5.3}, "PBE0-D3(BJ)_entropy_at_298_K_J_per_mol_K": -130, "ωB97M-V_Gibbs_energy_at_1_bar_kJ_per_mol": {"298 K": 180, "500 K": 207, "700 K": 234}, "D3(BJ)_dispersion's_part_of_PBE0's_value_kJ_per_mol": -5.8}, "saddle_in_PBE0-D3(BJ)": {"imaginary_wavenumber_cm⁻¹": 855, "breaking": [{"bond": "F–H", "length_Å": 1.271, "order": 0.26}, {"bond": "Ge–C", "length_Å": 2.336, "order": 0.35}], "forming": [{"bond": "C–H", "length_Å": 1.276, "order": 0.51}, {"bond": "Ge–F", "length_Å": 2.199, "order": 0.2}], "moving_hydrogen's_intrinsic_charge_e": 0.32, "centre's_intrinsic_charge_e": 1.21, "atoms_Å": "Ge 0.000 0.000 0.000; C -1.285 -1.345 1.413; H -2.206 -1.177 0.860; H -1.210 -0.661 2.256; H -1.331 -2.362 1.822; C -1.298 1.422 0.403; H -1.316 1.671 1.463; H -0.978 2.309 -0.153; H -2.305 1.160 0.079; C 1.693 0.555 0.749; H 1.707 0.326 1.814; H 1.819 1.631 0.620; H 2.501 0.010 0.268; C -0.183 -0.415 -1.878; H -1.022 -1.097 -2.016; H 0.721 -0.904 -2.234; H -0.377 0.499 -2.443; F 0.822 -2.033 0.163; H -0.233 -1.740 0.808"}}, "rates": {"method": "Transition-state theory for this one path, with no tunnelling or recrossing, for a free precursor molecule in 100 Pa of the co-reactant. It's capped where the step or its reverse would outrun the collisions of hard spheres 5 Å across. Where the two bind by over about 90 kJ/mol, most of the precursor can be held as their complex, and reacts more slowly than this. It's the forward rate alone, in the high-pressure limit, so a small molecule at a reactor's pressure can be far slower, and a surface far faster. The rates aren't checked against measurements, and an error of 10 kJ/mol changes one 8-fold at 300 °C. The methods share their entropies, whose error can be tenfold too, and isn't in the spread.", "200 °C": {"log10_of_the_rate_per_s": {"ωB97M-V": -12.4, "PBE0-D3(BJ)": -12.0, "r²SCAN-D4": -10.4, "ωB97M(2)": -13.3, "CCSD(T)": -14.3}, "spread_across_methods_in_powers_of_ten": 3.9, "in_ωB97M-V": {"set_by": "the saddle", "ΔH_kJ_per_mol": 140, "log10_of_the_prefactor_of_exp(−ΔH/RT)_per_s": 3.0}}, "300 °C": {"log10_of_the_rate_per_s": {"ωB97M-V": -9.7, "PBE0-D3(BJ)": -9.4, "r²SCAN-D4": -8.0, "ωB97M(2)": -10.4, "CCSD(T)": -11.3}, "spread_across_methods_in_powers_of_ten": 3.2, "in_ωB97M-V": {"set_by": "the saddle", "ΔH_kJ_per_mol": 140, "log10_of_the_prefactor_of_exp(−ΔH/RT)_per_s": 3.1}}, "400 °C": {"log10_of_the_rate_per_s": {"ωB97M-V": -7.7, "PBE0-D3(BJ)": -7.5, "r²SCAN-D4": -6.3, "ωB97M(2)": -8.4, "CCSD(T)": -9.1}, "spread_across_methods_in_powers_of_ten": 2.7, "in_ωB97M-V": {"set_by": "the saddle", "ΔH_kJ_per_mol": 140, "log10_of_the_prefactor_of_exp(−ΔH/RT)_per_s": 3.2}}}, "species": [{"species": "GeMe4", "name": "tetramethylgermane", "formula": "C4H12Ge", "spin": "singlet", "starts_relaxed": {"by the learned potential": 16, "by DFT, until clearly higher": 1}, "in_PBE0-D3(BJ)": {"bonds_to_the_centre": [{"ligand": "Me", "count": 4, "distances_Å": {"Ge–C": 1.952}, "bond_order": 0.91, "relaxed_force_constant_N_per_m": 257, "ligand's_intrinsic_charge_e": -0.26}], "angles_degrees": {"C–Ge–C": [109]}, "centre's_charge_e": {"intrinsic": 1.03, "Bader": 1.61}, "dipole_moment_D": 0.0, "highest_filled_level_eV": -8.04, "orbital_gap_eV": 7.77, "zero_point_energy_kJ_per_mol": 383.7, "entropy_at_298_K_J_per_mol_K": 376, "strongest_harmonic_infrared_bands_[cm⁻¹,km/mol]": [[607, 85], [839, 205], [1258, 52], [3053, 42], [3143, 88]], "atoms_Å": "Ge 0.000 0.000 0.000; C -0.846 -1.378 1.094; H -1.859 -1.577 0.743; H -0.900 -1.059 2.136; H -0.277 -2.307 1.048; C -1.043 1.646 0.105; H -1.100 1.998 1.136; H -0.585 2.429 -0.500; H -2.059 1.482 -0.258; C 1.809 0.332 0.656; H 1.784 0.671 1.692; H 2.300 1.100 0.055; H 2.408 -0.578 0.606; C 0.081 -0.601 -1.855; H -0.921 -0.793 -2.240; H 0.662 -1.522 -1.935; H 0.551 0.157 -2.483"}}, {"species": "HF", "name": "hydrogen fluoride", "formula": "HF", "smiles": "F", "spin": "singlet"}, {"species": "GeMe3F", "name": "fluorotrimethylgermane", "formula": "C3H9FGe", "spin": "singlet", "starts_relaxed": {"by the learned potential": 16, "by DFT, until clearly higher": 1}, "in_PBE0-D3(BJ)": {"bonds_to_the_centre": [{"ligand": "Me", "count": 3, "distances_Å": {"Ge–C": 1.936}, "bond_order": 0.9, "relaxed_force_constant_N_per_m": 269, "ligand's_intrinsic_charge_e": -0.25}, {"ligand": "F", "count": 1, "distances_Å": {"Ge–F": 1.757}, "bond_order": 0.63, "relaxed_force_constant_N_per_m": 382, "ligand's_intrinsic_charge_e": -0.57}], "angles_degrees": {"C–Ge–C": [114], "C–Ge–F": [105]}, "centre's_charge_e": {"intrinsic": 1.31, "Bader": 1.86}, "dipole_moment_D": 2.69, "highest_filled_level_eV": -8.43, "orbital_gap_eV": 8.08, "zero_point_energy_kJ_per_mol": 294.0, "entropy_at_298_K_J_per_mol_K": 372, "strongest_harmonic_infrared_bands_[cm⁻¹,km/mol]": [[625, 59], [658, 89], [761, 45], [845, 131], [1265, 45]], "atoms_Å": "Ge 0.000 0.000 0.000; C -1.048 -1.539 0.530; H -1.427 -2.062 -0.350; H -1.894 -1.222 1.140; H -0.434 -2.227 1.110; C -1.039 1.380 -0.874; H -1.880 1.668 -0.244; H -0.418 2.257 -1.055; H -1.423 1.019 -1.829; C 1.625 -0.461 -0.945; H 2.223 0.434 -1.118; H 1.390 -0.917 -1.908; H 2.212 -1.167 -0.358; F 0.541 0.723 1.507"}}, {"species": "CH4", "name": "methane", "formula": "CH4", "smiles": "C", "spin": "singlet"}], "run_times": ["search over shapes, conformers and spins, with the learned potential OrbMol-v2, 4 runs (2 to 17 atoms): 10 to 58 s each on 4 vCPUs (AMD EPYC).", "PBE0-D3(BJ) relaxations and vibrations, in the DFT code (17 atoms): 48 s on 8 vCPUs (AMD EPYC).", "single points in four functionals, with PBE0's charges and bond orders, in the DFT code, 2 runs (17 to 19 atoms): 53 to 92 s each on 8 vCPUs (AMD EPYC).", "PBE0-D3(BJ) relaxations and vibrations, in the DFT code, 3 runs (2 to 14 atoms): 4 to 157 s each on 4 vCPUs (AMD EPYC).", "single points in four functionals, with PBE0's charges and bond orders, in the DFT code, 3 runs (2 to 14 atoms): 9 to 118 s each on 4 vCPUs (AMD EPYC).", "CCSD(T) in a triple-zeta basis, and MP2 in a quadruple-zeta one, in the DFT code, 3 runs (14 to 19 atoms): 56 to 267 s each on 16 vCPUs (AMD EPYC).", "CCSD(T) in a triple-zeta basis, and MP2 in a quadruple-zeta one, in the DFT code, 2 runs (2 to 5 atoms): 3 to 5 s each on 4 vCPUs (AMD EPYC).", "search for the saddle point, with the learned potential OrbMol-v2 (19 atoms): 348 s on 4 vCPUs (AMD EPYC).", "PBE0-D3(BJ) saddle search and vibrations, in the DFT code (19 atoms): 94 s on 8 vCPUs (AMD EPYC)."]}